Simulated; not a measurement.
{"formula": "Y2Pt2In3", "space_group": "C2/m", "property": "Bader charges", "method": {"name": "r²SCAN, with Bader's analysis of the density", "program": "our DFT code", "known_error": "In our tests on over 100 crystals, our DFT code's and VASP's mean charges of an element differed by 0.01 e in the median, and by about 0.3 e at most, in perchlorates, where our DFT code's match a calculation with all the electrons."}, "notes": ["Sites are numbered by element in the order of the structure's list, and are given only where an element's atoms differ by 0.05 e or more.", "A Bader charge is not an oxidation state: in a salt it's usually smaller, and in an alloy it also counts how the atoms share the space.", "Our own script averages the atoms' charges, and gives any maximum of the density on a bond between two like atoms of a non-metal or metalloid to those atoms.", "Electrons between the atoms, as in an electride, count as an atom's unless the density has a maximum there.", "The values leave out spin–orbit coupling."], "values": {"mean_charges_e": {"Y": 1.72, "Pt": -1.75, "In": 0.03}, "charges_of_unlike_sites_e": {"In1": 0.07, "In2": 0.0}, "mean_basin_volumes_Å3": {"Y": 16.2, "Pt": 27.4, "In": 22.6}}, "structure": {"cell": {"a": 10.421, "b": 4.369, "c": 7.367, "beta": 112.42}, "sites": [["Y", "4i", 0.3512, 0, 0.2049], ["Pt", "4i", 0.3464, 0, 0.7939], ["In", "2a", 0, 0, 0], ["In", "4i", 0.123, 0, 0.4427]], "relaxed_in": "r²SCAN", "starting_structure": "a calculated one from the Alexandria database"}, "ground_state": {"method": "r²SCAN", "program": "our DFT code", "energy_above_hull_meV_per_atom": 76, "magnetic_order": "none"}, "run_times": {"this_property": ["Our DFT code, r²SCAN single point with Bader charges (7 atoms, 576 k-points): 11 s on 16 vCPUs (AMD EPYC)."]}}